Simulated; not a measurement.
{"formula": "Cu2HgSnSeS3", "space_group": "Cm", "property": "Seebeck coefficient against doping and temperature", "of": {"carriers": "electrons"}, "method": {"name": "Boltzmann equation at a constant relaxation time, on HSE06's bands with spin–orbit coupling, as our own script fitted them to its levels and r²SCAN's", "program": "The DFT code and BoltzTraP2 26.3.1", "known_error": "In our tests on five undoped semimetals at 300 K, it had the wrong sign in two, and missed the measured coefficients by 8 to 79 μV/K, while it gave another, Fe₂VAl, a false gap of about 1 eV. In later tests with the DFT code on ScAs and WSi₂, whose bands overlap by over 1 eV, it had the right signs, and missed their small coefficients by up to 7 μV/K. In our tests on 16 doped crystals with gaps under 1 eV in r²SCAN, it missed 66 measured coefficients by 20 μV/K in the median, and nine in ten by under 70."}, "notes": ["BoltzTraP2 interpolated the bands from 530 k-points that symmetry leaves distinct, and misses further points near the edges by about 2 meV.", "Each mass is that of one parabolic band with as many electrons and the same conductivity or Seebeck coefficient. Those are of the electrons alone, and count the undoped crystal's own among them.", "The values without an axis are for grains of all orientations side by side. In so low a symmetry the axes are the conductivity's principal ones, which are found anew at each doping and temperature.", "While one sign of carrier conducts, the coefficient depends on how the relaxation time changes with energy, and not on its length. The second set of values has scattering in proportion to the density of states, which in doped crystals missed measurements by more, nearly always falling short, and sometimes had the wrong sign.", "Doping only moves the Fermi level in the static crystal's bands, which is crude at 10²¹ per cm³. Phonon drag and polarons are left out, and whether the crystal can be so doped or so heated isn't calculated.", "The remaining notes are on the crystal's structure and ground state.", "r²SCAN puts Cu's and Ag's filled d levels too high, so such a compound's gap is typically 0.6 to 1.1 eV too narrow, and can close."], "caution": "Some of these results are doubtful; see the notes after them.", "values": {"net_doping_per_cm3": [1e+18, 1e+19, 1e+20, 1e+21], "seebeck_coefficient_microvolt_per_K": {"300 K": [-201, -73, -23, null], "600 K": [-299, -135, -49, null], "900 K": [-291, -185, -79, null]}, "seebeck_coefficient_with_scattering_by_density_of_states_microvolt_per_K": {"300 K": [-145, -32, 0, null], "600 K": [-230, -73, 1, null], "900 K": [-262, -111, -4, null]}, "seebeck_coefficient_by_axis_microvolt_per_K": {"best conducting": {"300 K": [-198, -72, -23, null], "600 K": [-297, -134, -49, null], "900 K": [-294, -183, -79, null]}, "second": {"300 K": [-202, -73, -23, null], "600 K": [-300, -135, -50, null], "900 K": [-284, -185, -81, null]}, "third": {"300 K": [-204, -74, -23, null], "600 K": [-302, -136, -48, null], "900 K": [-296, -186, -78, null]}}, "conductivity_over_relaxation_time_1e18_per_ohm_m_s": {"300 K": [0.25, 2.0, 12, null], "600 K": [0.21, 1.8, 11, null], "900 K": [0.26, 1.7, 11, null]}, "conductivity_over_relaxation_time_by_axis_1e18_per_ohm_m_s": {"best conducting": {"300 K": [0.28, 2.1, 12, null], "600 K": [0.23, 2.0, 12, null], "900 K": [0.28, 1.8, 12, null]}, "second": {"300 K": [0.24, 1.9, 11, null], "600 K": [0.2, 1.8, 11, null], "900 K": [0.25, 1.6, 11, null]}, "third": {"300 K": [0.23, 1.9, 11, null], "600 K": [0.2, 1.8, 11, null], "900 K": [0.24, 1.6, 11, null]}}, "undoped_seebeck_coefficient_microvolt_per_K": {"600 K": -355, "900 K": -225}, "undoped_seebeck_coefficient_with_scattering_by_density_of_states_microvolt_per_K": {"600 K": -492, "900 K": -316}, "undoped_seebeck_coefficient_by_axis_microvolt_per_K": {"best conducting": {"600 K": -365, "900 K": -236}, "second": {"600 K": -321, "900 K": -200}, "third": {"600 K": -380, "900 K": -237}}, "undoped_conductivity_over_relaxation_time_1e18_per_ohm_m_s": {"600 K": 0.011, "900 K": 0.15}, "undoped_conductivity_over_relaxation_time_by_axis_1e18_per_ohm_m_s": {"best conducting": {"600 K": 0.012, "900 K": 0.16}, "second": {"600 K": 0.011, "900 K": 0.15}, "third": {"600 K": 0.01, "900 K": 0.14}}, "undoped_carriers_of_each_sign_per_cm3": {"600 K": 4.3e+16, "900 K": 6.8e+17}, "fermi_level_above_the_conduction_band_bottom_eV": {"300 K": [0.01, 0.14, 0.47, null], "600 K": [-0.04, 0.12, 0.46, null], "900 K": [-0.11, 0.08, 0.44, null]}, "conductivity_mass_in_electron_masses": {"300 K": [0.11, 0.14, 0.24, null], "600 K": [0.13, 0.15, 0.25, null], "900 K": [0.15, 0.17, 0.25, null]}, "seebeck_mass_in_electron_masses": {"300 K": [0.097, 0.12, 0.16, null], "600 K": [0.11, 0.12, 0.18, null], "900 K": [0.12, 0.13, 0.2, null]}, "highest_power_factor_over_relaxation_time_1e10_W_per_m_K2_s": {"300 K": 1.1, "600 K": 3.4, "900 K": 7.8}, "doping_at_that_power_factor_per_cm3": {"300 K": 3e+18, "600 K": 1e+19, "900 K": 1e+20}, "seebeck_coefficient_at_that_power_factor_microvolt_per_K": {"300 K": -123, "600 K": -124, "900 K": -76}, "with_a_coefficient_of_at_least_100_microvolt_per_K": {"highest_power_factor_over_relaxation_time_1e10_W_per_m_K2_s": {"900 K": 6.4}, "doping_at_that_power_factor_per_cm3": {"900 K": 5e+19}, "seebeck_coefficient_at_that_power_factor_microvolt_per_K": {"900 K": -101}}, "gap_of_these_bands_eV": 0.62}, "structure": {"cell": {"a": 7.993, "b": 7.996, "c": 6.811, "beta": 125.59}, "sites": [["Cu", "4b", 0, 0.2354, 0], ["Hg", "2a", 0.4927, 0, 0.4815], ["Sn", "2a", 0.9855, 0, 0.4834], ["Se", "2a", 0.3779, 0, 0.7762], ["S", "2a", 0.8892, 0, 0.7654], ["S", "4b", 0.351, 0.2607, 0.2053]], "relaxed_in": "r²SCAN", "starting_structure": "a calculated one from the Open Quantum Materials Database"}, "ground_state": {"method": "r²SCAN", "program": "dft", "energy_above_hull_meV_per_atom": 26, "magnetic_order": "none"}, "notes_on_the_results": {"notes": ["The bands are r²SCAN's, corrected by a fit to HSE06's own levels at 52 k-points. Near the edges the fit misses a point that is left out of it by about 10 meV, on average.", "The bands have a gap of 0.62 eV, against a gap of 0.03 eV in r²SCAN with spin–orbit coupling. HSE06 was made self-consistent on a thin k-mesh, which can widen a narrow gap by about 0.05 eV.", "Within 0.3 eV of their bottom, the conduction bands have minima at Γ (one valley).", "If the real crystal has a gap, even HSE06 may leave it too narrow or closed, since the structure was relaxed without one, which can move the bonds that set it.", "The undoped crystal's own electrons and holes change the coefficient by 10 μV/K or more up to 10¹⁸ per cm³ at 900 K, and the second set's often at heavier doping and lower temperature too. Those values hang on the gap, and on giving electrons and holes the same relaxation time.", "The undoped values hang on the gap, and the coefficient above all on the assumption that electrons and holes have the same relaxation time. At 600 K they hold only for a perfect crystal, since a real one's defects can outnumber so few carriers. At 300 K the gap is too wide for the sums to give them.", "A null Seebeck coefficient at one doping is where the Fermi level would lie over 0.5 eV beyond the gap, which wasn't calculated.", "The highest power factor is sought among the dopings of 10¹⁷ to 10²¹ per cm³ that give the coefficient the carriers' own sign, and leave the Fermi level within 0.5 eV of the gap. At 900 K it is still rising at one of those limits. At 900 K its coefficient is under 100 μV/K in size, so the carriers' own conduction of heat would leave a poor thermoelectric."]}, "run_times": {"this_property": ["r²SCAN+SOC single point with band energies, 8 runs (8 atoms, 288 k-points): from 44 s (bands at 25 k-points) to 72 s (bands at 130 k-points) on 16 vCPUs (AMD EPYC), summing to 7.5 min.", "Gaussian-process model of a hybrid's correction to the bands, 4 runs: 2 to 3 s each on 4 vCPUs (AMD EPYC), summing to 11 s.", "HSE06+SOC single point with band energies, 3 runs (8 atoms, 3×3×3 k-mesh, light settings): from 2.2 min (bands at 12 k-points) to 4.0 min (bands at 18 k-points) on 16 vCPUs (AMD EPYC), summing to 8.4 min.", "BoltzTraP2, band interpolation and Boltzmann transport (8 atoms, 10 bands, 530 irreducible k-points): 28 s on 4 vCPUs (AMD EPYC).", "BoltzTraP2, band interpolation and search for valleys (8 atoms, 10 bands, 530 irreducible k-points): 26 s on 4 vCPUs (AMD EPYC).", "Together these used 4.3 vCPU-hours."]}}